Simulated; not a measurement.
{"formula": "Li4CuNBr2", "space_group": "Immm", "property": "effective masses", "method": {"name": "r²SCAN without spin–orbit coupling or phonons, as the bare bands' conductivity masses, averaged over each edge's carriers at 300 K", "program": "The DFT code and BoltzTraP2 26.3.1", "known_error": "In our tests against HSE06 with spin–orbit coupling, r²SCAN's mean masses were 8% off for the electrons of 12 semiconductors and 13% off for the holes of nine, which were mostly too light."}, "notes": ["A carrier's mass is the harmonic mean over directions.", "The distance to the next band is the least at one k-point, among the states within 0.1 eV of the edge.", "Values are capped at 50 mₑ. A heavier mass is only rough, and the interpolation's noise can make it far too light.", "Coordinates of k are in the reciprocal axes of the conventional cell.", "The remaining notes are on the crystal's structure and ground state.", "r²SCAN puts Cu's and Ag's filled d levels too high, so such a compound's gap is typically 0.6 to 1.1 eV too narrow, and can close."], "caution": "Some of these results are doubtful; see the notes after them.", "structure": {"cell": {"a": 3.676, "b": 6.277, "c": 11.928}, "sites": [["Li", "8l", 0, 0.2855, 0.3782], ["Cu", "2a", 0, 0, 0], ["N", "2b", 0, 0.5, 0.5], ["Br", "4j", 0.5, 0, 0.3204]], "relaxed_in": "r²SCAN", "starting_structure": "a calculated one, made by putting other elements into a structure from the Materials Project or the Crystallography Open Database and relaxing it with the learned potential PET-OMat"}, "values": {"electron_mass_mₑ": 0.42, "electron_masses_by_direction_mₑ": {"along a": 0.26, "along b": 0.58, "along c": 0.66}, "electron_density_of_states_mass_mₑ": 0.54, "effective_density_of_conduction_states_at_300_K_per_cm3": 1e+19, "conduction_bottom_at": "Γ", "distance_to_the_next_conduction_band_eV": 1.49, "hole_mass_mₑ": 1.2, "hole_masses_by_direction_mₑ": {"along a": 0.41, "along b": 25, "along c": "over 50"}, "hole_density_of_states_mass_mₑ": 8.5, "effective_density_of_valence_states_at_300_K_per_cm3": 6.2e+20, "valence_top_at": "zone-boundary point k = (0.5, 0, 0.5)", "distance_to_the_next_valence_band_eV": 0.0}, "ground_state": {"method": "r²SCAN", "program": "dft", "energy_above_hull_meV_per_atom": 20, "magnetic_order": "none"}, "notes_on_the_results": {"notes": ["Holes, whose edge lies at the zone-boundary point k = (0.5, 0, 0.5): 0.41 mₑ along a, 25.1 along b and 200 along c, with a harmonic mean of 1.21. Their density-of-states mass, with all bands and valleys, is 8.49 mₑ. At the edge's own wavevector, the next band lies 0.03 eV lower. Among the states within 0.1 eV of the edge, that vertical distance falls to zero.", "HSE06 puts the conduction bottom at zone-boundary point k = (0.5, 0, 0.5), so the electrons' masses may differ from these."]}, "run_times": {"this_property": ["r²SCAN single point with band energies, 4 runs (8 atoms, 64 k-points): from 6 s (bands at 1 k-point) to 24 s (bands at 194 k-points) on 4 vCPUs (Intel Xeon), summing to 61 s.", "r²SCAN single point with band energies, 3 runs (8 atoms, 64 k-points): from 4 s to 7 s (both of those: bands at 320 k-points) on 16 vCPUs, summing to 17 s.", "BoltzTraP2, band interpolation and Boltzmann transport (8 atoms, 3 bands, 550 irreducible k-points): 46 s on 4 vCPUs (AMD EPYC).", "Together these used 12 vCPU-minutes."]}}